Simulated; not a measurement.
{"formula": "Ba2Mn2Sb2O", "space_group": "P6_3/mmc", "property": "magnetic ordering temperature, exchange couplings and magnons", "method": {"name": "r²SCAN linear response, with a classical Monte Carlo", "program": "The DFT code and UppASD 6.0.2", "known_error": "On insulators it came within a fifth of the measured ordering temperature for 10 of 16 in our first test, but within a quarter for only 3 of 11 in a second, where it gave 0.5 to 5 times the measured one."}, "notes": ["These values belong to the calculated collinear order, which may well not be the real one, and another order would have others.", "The spins are turned slightly, with all the electrons free to relax, and the energy is mapped on E = −Σ J e·e over pairs of unit vectors, so a positive J favours parallel spins.", "The response is on a k-mesh of 24 points, with 292 empty bands and a smearing of 0.05 eV.", "The model leaves out anisotropy, which can hold a collinear order against a small gain.", "The Curie–Weiss temperature is much rougher than an ordering temperature, and can have the wrong sign where couplings compete.", "A coupling's neighbours are the number of such pairs that an atom of its first site has, on average.", "With the same couplings, quantum spins S would have mean-field and Curie–Weiss temperatures (S + 1)/S times as large as these classical ones.", "For Cr, Mn, Fe and Ni, r²SCAN's couplings are about 1.1 to 1.7 times too strong (judging by Alaei et al., arXiv:2504.15764). Classical spins order too low, which partly hides that in the temperature.", "The values leave out spin–orbit coupling.", "The remaining notes are on the crystal's structure and ground state.", "A non-collinear magnetic order, of which none was calculated, may be lower.", "Without a U, the gap in r²SCAN+rVV10 of a compound with moments on an open d shell can be several times too narrow.", "r²SCAN+rVV10 can choose the wrong magnetic order, or give one to a crystal that really has none."], "caution": "Some of these results are doubtful; see the notes after them.", "structure": {"cell": {"a": 4.703, "c": 19.81}, "sites": [["Ba", "2a", 0, 0, 0], ["Ba", "2b", 0, 0, 0.25], ["Mn", "4f", "1/3", "2/3", 0.1506], ["Sb", "4f", "1/3", "2/3", 0.6147], ["O", "2c", "1/3", "2/3", 0.25]], "relaxed_in": "r²SCAN+rVV10", "starting_structure": "a measured one from the Crystallography Open Database"}, "values": {"neel_temperature_K": null, "mean_field_temperature_K": null, "curie_weiss_temperature_K": -494, "model_keeps_the_order": false, "magnon_bandwidth_meV": null, "mean_spins_with_what_they_induce_μB": {"Mn": 4.82}, "chief_couplings": [{"pair": "Mn–Mn", "distance_Å": 3.94, "neighbours": 1, "spins": "opposed", "J_meV": -51.1}, {"pair": "Mn–Mn", "distance_Å": 4.7, "neighbours": 6, "spins": "67% opposed", "J_meV": -9.3}, {"pair": "Mn–Mn", "distance_Å": 6.14, "neighbours": 6, "spins": "33% opposed", "J_meV": -1.6}, {"pair": "Mn–Mn", "distance_Å": 6.55, "neighbours": 3, "spins": "33% opposed", "J_meV": -1.4}, {"pair": "Mn–Mn", "distance_Å": 8.07, "neighbours": 3, "spins": "opposed", "J_meV": -1.6}]}, "ground_state": {"method": "r²SCAN+rVV10", "program": "dft", "energy_above_hull_meV_per_atom": 0, "magnetic_order": "antiferromagnetic"}, "notes_on_the_results": {"notes": ["In this calculation it is an insulator.", "All of one atom's couplings add up to: Mn +68.3 meV. In such a sum each counts as positive where it favours this order. The model fades them out between 7 and 14 Å, and each sum is of the faded ones, though the chief couplings are given whole. In the model, parallel spins lie 98 meV per spin above this order, with the structure held.", "Cooled in UppASD, the model ends in a spiral or canted state, 3.8 meV per spin below this order. That gain is 10.0% of the cooled state's energy. In that state the Mn–Mn pairs at 4.70 Å that are parallel in this order have a mean cosine of −0.38, and the Mn–Mn pairs at 4.70 Å that are opposed in this order have a mean cosine of −0.56.", "In a classical Monte Carlo (UppASD) the cooled state orders at 59 K, against 292 K in mean field. Since that state isn't the collinear order that was calculated, neither of its temperatures is given as a value. Couplings from small turns may not hold so far from the calculated order, so they suggest only that turning some spins would lower it. In one direction its order has next to no stiffness, since its layers or chains are hardly coupled or since couplings cancel, and a lone layer or chain of such spins never quite orders. So the Monte Carlo's figure is only an estimate: the temperature at which the order spreads across the finite sample that was simulated, or across one of its layers. Whether and where the real crystal orders would depend on its anisotropy and on quantum fluctuations, which are left out.", "The remaining notes are on the crystal's structure and ground state.", "In its magnetic order, a distortion strains the crystal by up to 0.4% and shifts atoms by up to 0.02 Å, which is averaged out in the structure that is given."]}, "run_times": {"this_property": ["r²SCAN single point (28 atoms, 24 k-points, spin-polarised, light settings): 10 s on 16 vCPUs (AMD EPYC).", "r²SCAN single point with exchange couplings (28 atoms, 24 k-points, spin-polarised): 11 min on 16 vCPUs (AMD EPYC).", "UppASD, classical Heisenberg Monte Carlo temperature scan with the model's ground state (8 spins and 496 couplings per cell, supercells of some thousands of spins): 45 s on 16 vCPUs (AMD EPYC).", "Together these used 3.2 vCPU-hours."]}}